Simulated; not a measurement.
{"formula": "AgPd(IO3)3", "space_group": "P-1", "property": "an insulator's quasiparticle gap, as photoemission measures it", "method": {"name": "a repeat of G₀W₀, starting from the crystal as relaxed in r²SCAN", "program": "VASP 6.6.1", "settings": {"start": "r²SCAN"}, "as_run": ["G₀W₀ was repeated only on a coarser k-mesh and with the smaller bases, with no estimate of the repeat's own error. The corrections for finer meshes and for the largest basis are our DFT code's in both results, and are unchecked."], "by_quantity": ["band gap, least direct gap: G₀W₀ from r²SCAN"], "the_first_calculation_in_general": "One step of many-body perturbation theory corrects a starting functional's band edges for screened exchange and correlation. Excitons, phonons and spin–orbit coupling, which usually lower absorption edges, are left out. Started from r²SCAN it averaged 0.1 eV above 24 simple solids' measured gaps, and started from HSE06 0.3, scattering by 0.2. From r²SCAN, shallow filled d levels left gaps too narrow, by 1.4 eV in CuCl and 0.5 in ZnO, probably partly because our basis is incomplete. Our DFT code calculates the quasiparticle levels. Our own scripts extrapolate them in plane waves and k-points, interpolate the corrections onto the crystal's denser bands, and for heavy atoms may estimate spin–orbit coupling from its effect in r²SCAN."}, "caution": "Some of these results are doubtful; see the notes after them.", "structure": {"cell": {"a": 7.385, "b": 8.078, "c": 8.519, "alpha": 63.18, "beta": 76.7, "gamma": 82.74}, "sites": [["Ag", "2i", 0.3085, 0.164, 0.1635], ["Pd", "1a", 0, 0, 0], ["Pd", "1b", 0, 0, 0.5], ["I", "2i", 0.2588, 0.6448, 0.7632], ["I", "2i", 0.2815, 0.2054, 0.5992], ["I", "2i", 0.3045, 0.7114, 0.2145], ["O", "2i", 0.0817, 0.2222, 0.7703], ["O", "2i", 0.107, 0.861, 0.7236], ["O", "2i", 0.137, 0.2272, 0.438], ["O", "2i", 0.2198, 0.56, 0.0018], ["O", "2i", 0.2724, 0.9329, 0.014], ["O", "2i", 0.3253, 0.4466, 0.5065], ["O", "2i", 0.3319, 0.828, 0.3469], ["O", "2i", 0.4512, 0.3282, 0.8649], ["O", "2i", 0.4781, 0.764, 0.6874]], "relaxed_in": "r²SCAN", "starting_structure": "a measured one from the Crystallography Open Database"}, "values": {"band_gap_by_G₀W₀_from_r²SCAN_in_eV": 3.49, "least_direct_gap_by_G₀W₀_from_r²SCAN_in_eV": 3.54, "excess_of_the_least_direct_gap_over_the_band_gap_by_G₀W₀_from_r²SCAN_in_eV": 0.05}, "notes_on_the_results": {"notes": ["VASP repeated G₀W₀ from r²SCAN on the ground state's structure, with its own PAW files, on 2 k-points. A band edge lies off that mesh, so the two codes are taken to differ there as they do on it. VASP also repeated the runs that extrapolate the basis, up to a cutoff of 165 eV in the screening, on a coarse mesh. The corrections for finer meshes and higher cutoffs are our DFT code's.", "Band gap by G₀W₀: 3.49 eV with VASP's runs in place of those of our DFT code, against 3.50 from our DFT code alone. The least direct gap is 3.54 eV, against 3.55.", "G₀W₀ was repeated only on a coarser k-mesh and with the smaller bases, with no estimate of the repeat's own error. The corrections for finer meshes and for the largest basis are our DFT code's in both results, and are unchecked."]}, "run_times": {"this_calculation": ["VASP, G₀W₀@r²SCAN quasiparticle energies with their ground state, 2 runs (28 atoms, 2 k-points): 17 min (1,168 bands, 100 eV screening cutoff) and 26 min (1,248 bands, 105 eV screening cutoff) on 16 vCPUs.", "VASP, G₀W₀@r²SCAN quasiparticle energies with their ground state (28 atoms, 2 k-points, 2,280 bands, 165 eV screening cutoff): 22 min on 60 vCPUs (Intel Xeon).", "Together these used 33 vCPU-hours."]}}